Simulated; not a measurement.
{"series": "On ScF₃(100) at its sixfold site, one Sc atom takes one acac after another", "what_changes": "their number", "about": "These values are gathered from the members' own records, and the series may have further members that aren't given here. A pair of members is compared in the methods that have both. The methods disagree on it if two put it in opposite orders, each by more than any stated margin, and it's otherwise too close to tell if one is within that margin. Signs are counted likewise. A percentage is null where the mean size is within the margin. Agreement between methods doesn't show that they're right.", "quantities": [{"quantity": "the energy to take up the last ligand from its acid, in eV", "methods_and_checks": ["A model of a step in thermal atomic layer etching. Materials and reagents are varied systematically, so this pair needn't be a known or workable etch. Each value is the energy of its equation's right side less the left, so a large positive one is a very unfavourable step. What isn't in square brackets is a gas. Each gas is the one written molecule, though some would condense or form dimers, as those of Al and Ga do strongly. Plane-wave PAW DFT, with no zero-point terms. Learned potentials proposed the structures, r²SCAN+rVV10 converged them, and any other method is a single point on those. RPBE has no dispersion term, so can put a state that dispersion binds, as it does a large adsorbed molecule, far too high. This sort missed our check against the temperatures at which chlorosilanes and TiCl₄ begin to etch fluoride powders, which tests only an order. Over 17 cases, the energy of an atom's whole removal from one flat face in r²SCAN+rVV10 put 28 of 38 like pairs (74%) in the measured order, where the mark was 75% and chance gives 50%. Those cases rest on seven slabs, and no other ligand or sort of surface was tested. With two or more ligands on the atom, one search alone can miss a far lower form. "], "members": [{"member": "1", "note": "[surface] + Hacac → [Sc with 1 acac] + HF. acac is acetylacetonate. Its own record lists a doubt.", "r²SCAN+rVV10": -0.88, "HSE06-D3(BJ)": -0.93, "rev-vdW-DF2": -0.73, "RPBE": -0.15, "ωB97M-V": -0.99}, {"member": "2", "note": "[Sc with 1 acac] + Hacac → [Sc with 2 acac] + HF. acac is acetylacetonate. By a learned potential, the surface with 2 acac on its Sc atom and 2 F fewer is metastable by about 0.8 eV. Its own record lists a doubt.", "r²SCAN+rVV10": 0.1, "HSE06-D3(BJ)": 0.14, "rev-vdW-DF2": 0.24, "RPBE": 1.27, "ωB97M-V": -0.01}, {"member": "3", "note": "[Sc with 2 acac] + Hacac → [Sc with 3 acac] + HF. acac is acetylacetonate. By a learned potential, the surface with 3 acac on its Sc atom and 3 F fewer is metastable by about 1.4 eV. Its own record lists a doubt.", "r²SCAN+rVV10": 0.76, "HSE06-D3(BJ)": 0.89, "rev-vdW-DF2": 0.93, "RPBE": 2.15, "ωB97M-V": 0.63}], "agreement": {"margin": 0.03, "all methods but RPBE": {"on_each_member's_sign": {"agree": 2, "disagree": 0, "too_close_to_tell": 1}, "on_each_pair's_order": {"agree": 3, "disagree": 0}}, "all methods": {"on_each_member's_sign": {"agree": 2, "disagree": 0, "too_close_to_tell": 1}, "on_each_pair's_order": {"agree": 3, "disagree": 0}}, "HSE06-D3(BJ) against r²SCAN+rVV10": {"on_each_member's_sign": {"agree": 3, "disagree": 0}, "on_each_pair's_order": {"agree": 3, "disagree": 0}, "mean_difference": 0.04, "mean_absolute_difference_as_percent_of_the_mean_size": 12.6, "mean_absolute_difference_in_changes_between_members_as_percent_of_their_mean_size": 11.0}, "rev-vdW-DF2 against r²SCAN+rVV10": {"on_each_member's_sign": {"agree": 3, "disagree": 0}, "on_each_pair's_order": {"agree": 3, "disagree": 0}, "mean_difference": 0.153, "mean_absolute_difference_as_percent_of_the_mean_size": 26.4, "mean_absolute_difference_in_changes_between_members_as_percent_of_their_mean_size": 1.8}, "ωB97M-V against r²SCAN+rVV10": {"on_each_member's_sign": {"agree": 2, "disagree": 0, "too_close_to_tell": 1}, "on_each_pair's_order": {"agree": 3, "disagree": 0}, "mean_difference": -0.117, "mean_absolute_difference_as_percent_of_the_mean_size": 20.1, "mean_absolute_difference_in_changes_between_members_as_percent_of_their_mean_size": 1.2}, "RPBE against r²SCAN+rVV10": {"on_each_member's_sign": {"agree": 3, "disagree": 0}, "on_each_pair's_order": {"agree": 3, "disagree": 0}, "mean_difference": 1.1, "mean_absolute_difference_as_percent_of_the_mean_size": 189.1, "mean_absolute_difference_in_changes_between_members_as_percent_of_their_mean_size": 40.2}}}, {"quantity": "the energy for the atom to leave with its ligands, in eV", "methods_and_checks": ["A model of a step in thermal atomic layer etching. Materials and reagents are varied systematically, so this pair needn't be a known or workable etch. Each value is the energy of its equation's right side less the left, so a large positive one is a very unfavourable step. What isn't in square brackets is a gas. Each gas is the one written molecule, though some would condense or form dimers, as those of Al and Ga do strongly. Plane-wave PAW DFT, with no zero-point terms. Learned potentials proposed the structures, r²SCAN+rVV10 converged them, and any other method is a single point on those. RPBE has no dispersion term, so can put a state that dispersion binds, as it does a large adsorbed molecule, far too high. This sort missed our check against the temperatures at which chlorosilanes and TiCl₄ begin to etch fluoride powders, which tests only an order. Over 17 cases, the energy of an atom's whole removal from one flat face in r²SCAN+rVV10 put 28 of 38 like pairs (74%) in the measured order, where the mark was 75% and chance gives 50%. Those cases rest on seven slabs, and no other ligand or sort of surface was tested. With two or more ligands on the atom, one search alone can miss a far lower form. "], "members": [{"member": "1", "note": "[Sc with 1 acac] → [vacancy] + ScF₂(acac). Its own record lists a doubt.", "r²SCAN+rVV10": 4.54, "HSE06-D3(BJ)": 5.07, "rev-vdW-DF2": 4.26, "RPBE": 3.69, "ωB97M-V": 4.62}, {"member": "2", "note": "[Sc with 2 acac] → [vacancy] + ScF(acac)₂. By a learned potential, the surface with 2 acac on its Sc atom and 2 F fewer is metastable by about 0.8 eV. Its own record lists a doubt.", "r²SCAN+rVV10": 4.15, "HSE06-D3(BJ)": 4.63, "rev-vdW-DF2": 3.84, "RPBE": 2.42, "ωB97M-V": 4.27}, {"member": "3", "note": "[Sc with 3 acac] → [vacancy] + Sc(acac)₃. By a learned potential, the surface with 3 acac on its Sc atom and 3 F fewer is metastable by about 1.4 eV. Its own record lists a doubt.", "r²SCAN+rVV10": 3.3, "HSE06-D3(BJ)": 3.64, "rev-vdW-DF2": 2.92, "RPBE": 0.54, "ωB97M-V": 3.45}], "agreement": {"margin": 0.03, "all methods but RPBE": {"on_each_member's_sign": {"agree": 3, "disagree": 0}, "on_each_pair's_order": {"agree": 3, "disagree": 0}}, "all methods": {"on_each_member's_sign": {"agree": 3, "disagree": 0}, "on_each_pair's_order": {"agree": 3, "disagree": 0}}, "HSE06-D3(BJ) against r²SCAN+rVV10": {"on_each_member's_sign": {"agree": 3, "disagree": 0}, "on_each_pair's_order": {"agree": 3, "disagree": 0}, "mean_difference": 0.45, "mean_absolute_difference_as_percent_of_the_mean_size": 11.3, "mean_absolute_difference_in_changes_between_members_as_percent_of_their_mean_size": 15.3}, "rev-vdW-DF2 against r²SCAN+rVV10": {"on_each_member's_sign": {"agree": 3, "disagree": 0}, "on_each_pair's_order": {"agree": 3, "disagree": 0}, "mean_difference": -0.323, "mean_absolute_difference_as_percent_of_the_mean_size": 8.1, "mean_absolute_difference_in_changes_between_members_as_percent_of_their_mean_size": 8.1}, "ωB97M-V against r²SCAN+rVV10": {"on_each_member's_sign": {"agree": 3, "disagree": 0}, "on_each_pair's_order": {"agree": 3, "disagree": 0}, "mean_difference": 0.117, "mean_absolute_difference_as_percent_of_the_mean_size": 2.9, "mean_absolute_difference_in_changes_between_members_as_percent_of_their_mean_size": 5.6}, "RPBE against r²SCAN+rVV10": {"on_each_member's_sign": {"agree": 3, "disagree": 0}, "on_each_pair's_order": {"agree": 3, "disagree": 0}, "mean_difference": -1.78, "mean_absolute_difference_as_percent_of_the_mean_size": 44.5, "mean_absolute_difference_in_changes_between_members_as_percent_of_their_mean_size": 154.0}}}, {"quantity": "the energy of the whole removal from this site, in eV", "methods_and_checks": ["A model of a step in thermal atomic layer etching. Materials and reagents are varied systematically, so this pair needn't be a known or workable etch. Each value is the energy of its equation's right side less the left, so a large positive one is a very unfavourable step. What isn't in square brackets is a gas. Each gas is the one written molecule, though some would condense or form dimers, as those of Al and Ga do strongly. Plane-wave PAW DFT, with no zero-point terms. Learned potentials proposed the structures, r²SCAN+rVV10 converged them, and any other method is a single point on those. RPBE has no dispersion term, so can put a state that dispersion binds, as it does a large adsorbed molecule, far too high. This sort missed our check against the temperatures at which chlorosilanes and TiCl₄ begin to etch fluoride powders, which tests only an order. Over 17 cases, the energy of an atom's whole removal from one flat face in r²SCAN+rVV10 put 28 of 38 like pairs (74%) in the measured order, where the mark was 75% and chance gives 50%. Those cases rest on seven slabs, and no other ligand or sort of surface was tested. With two or more ligands on the atom, one search alone can miss a far lower form. "], "members": [{"member": "1", "note": "[surface] + Hacac → [vacancy] + ScF₂(acac) + HF. Its own record lists a doubt.", "r²SCAN+rVV10": 3.66, "HSE06-D3(BJ)": 4.14, "rev-vdW-DF2": 3.53, "RPBE": 3.53, "ωB97M-V": 3.63}, {"member": "2", "note": "[surface] + 2 Hacac → [vacancy] + ScF(acac)₂ + 2 HF. Its own record lists a doubt.", "r²SCAN+rVV10": 3.37, "HSE06-D3(BJ)": 3.84, "rev-vdW-DF2": 3.35, "RPBE": 3.54, "ωB97M-V": 3.27}, {"member": "3", "note": "[surface] + 3 Hacac → [vacancy] + Sc(acac)₃ + 3 HF. Its own record lists a doubt.", "r²SCAN+rVV10": 3.29, "HSE06-D3(BJ)": 3.74, "rev-vdW-DF2": 3.37, "RPBE": 3.81, "ωB97M-V": 3.08}], "agreement": {"margin": 0.03, "all methods but RPBE": {"on_each_member's_sign": {"agree": 3, "disagree": 0}, "on_each_pair's_order": {"agree": 2, "disagree": 0, "too_close_to_tell": 1}}, "all methods": {"on_each_member's_sign": {"agree": 3, "disagree": 0}, "on_each_pair's_order": {"agree": 0, "disagree": 2, "too_close_to_tell": 1}}, "HSE06-D3(BJ) against r²SCAN+rVV10": {"on_each_member's_sign": {"agree": 3, "disagree": 0}, "on_each_pair's_order": {"agree": 3, "disagree": 0}, "mean_difference": 0.467, "mean_absolute_difference_as_percent_of_the_mean_size": 13.6, "mean_absolute_difference_in_changes_between_members_as_percent_of_their_mean_size": 8.1}, "rev-vdW-DF2 against r²SCAN+rVV10": {"on_each_member's_sign": {"agree": 3, "disagree": 0}, "on_each_pair's_order": {"agree": 2, "disagree": 0, "too_close_to_tell": 1}, "mean_difference": -0.0233, "mean_absolute_difference_as_percent_of_the_mean_size": 2.2, "mean_absolute_difference_in_changes_between_members_as_percent_of_their_mean_size": 56.8}, "ωB97M-V against r²SCAN+rVV10": {"on_each_member's_sign": {"agree": 3, "disagree": 0}, "on_each_pair's_order": {"agree": 3, "disagree": 0}, "mean_difference": -0.113, "mean_absolute_difference_as_percent_of_the_mean_size": 3.3, "mean_absolute_difference_in_changes_between_members_as_percent_of_their_mean_size": 48.6}, "RPBE against r²SCAN+rVV10": {"on_each_member's_sign": {"agree": 3, "disagree": 0}, "on_each_pair's_order": {"agree": 0, "disagree": 2, "too_close_to_tell": 1}, "mean_difference": 0.187, "mean_absolute_difference_as_percent_of_the_mean_size": 7.9, "mean_absolute_difference_in_changes_between_members_as_percent_of_their_mean_size": 175.7}}}, {"quantity": "the energy of the whole removal from the bulk crystal, in eV", "methods_and_checks": ["A model of a step in thermal atomic layer etching. Materials and reagents are varied systematically, so this pair needn't be a known or workable etch. Each value is the energy of its equation's right side less the left, so a large positive one is a very unfavourable step. What isn't in square brackets is a gas. Each gas is the one written molecule, though some would condense or form dimers, as those of Al and Ga do strongly. Plane-wave PAW DFT, with no zero-point terms. Learned potentials proposed the structures, r²SCAN+rVV10 converged them, and any other method is a single point on those. RPBE has no dispersion term, so can put a state that dispersion binds, as it does a large adsorbed molecule, far too high. This sort missed our check against the temperatures at which chlorosilanes and TiCl₄ begin to etch fluoride powders, which tests only an order. Over 17 cases, the energy of an atom's whole removal from one flat face in r²SCAN+rVV10 put 28 of 38 like pairs (74%) in the measured order, where the mark was 75% and chance gives 50%. Those cases rest on seven slabs, and no other ligand or sort of surface was tested. With two or more ligands on the atom, one search alone can miss a far lower form. "], "members": [{"member": "1", "note": "[Sc's share of the crystal] + Hacac → ScF₂(acac) + HF. Its own record lists a doubt.", "r²SCAN+rVV10": 2.86, "HSE06-D3(BJ)": 2.76, "rev-vdW-DF2": 2.45, "RPBE": 1.81, "ωB97M-V": 2.82}, {"member": "2", "note": "[Sc's share of the crystal] + 2 Hacac → ScF(acac)₂ + 2 HF. Its own record lists a doubt.", "r²SCAN+rVV10": 2.56, "HSE06-D3(BJ)": 2.46, "rev-vdW-DF2": 2.28, "RPBE": 1.82, "ωB97M-V": 2.46}, {"member": "3", "note": "[Sc's share of the crystal] + 3 Hacac → Sc(acac)₃ + 3 HF. Its own record lists a doubt.", "r²SCAN+rVV10": 2.48, "HSE06-D3(BJ)": 2.37, "rev-vdW-DF2": 2.29, "RPBE": 2.09, "ωB97M-V": 2.28}], "agreement": {"margin": 0.03, "all methods but RPBE": {"on_each_member's_sign": {"agree": 3, "disagree": 0}, "on_each_pair's_order": {"agree": 2, "disagree": 0, "too_close_to_tell": 1}}, "all methods": {"on_each_member's_sign": {"agree": 3, "disagree": 0}, "on_each_pair's_order": {"agree": 0, "disagree": 2, "too_close_to_tell": 1}}, "HSE06-D3(BJ) against r²SCAN+rVV10": {"on_each_member's_sign": {"agree": 3, "disagree": 0}, "on_each_pair's_order": {"agree": 3, "disagree": 0}, "mean_difference": -0.103, "mean_absolute_difference_as_percent_of_the_mean_size": 3.9, "mean_absolute_difference_in_changes_between_members_as_percent_of_their_mean_size": 2.6}, "rev-vdW-DF2 against r²SCAN+rVV10": {"on_each_member's_sign": {"agree": 3, "disagree": 0}, "on_each_pair's_order": {"agree": 2, "disagree": 0, "too_close_to_tell": 1}, "mean_difference": -0.293, "mean_absolute_difference_as_percent_of_the_mean_size": 11.1, "mean_absolute_difference_in_changes_between_members_as_percent_of_their_mean_size": 57.9}, "ωB97M-V against r²SCAN+rVV10": {"on_each_member's_sign": {"agree": 3, "disagree": 0}, "on_each_pair's_order": {"agree": 3, "disagree": 0}, "mean_difference": -0.113, "mean_absolute_difference_as_percent_of_the_mean_size": 4.3, "mean_absolute_difference_in_changes_between_members_as_percent_of_their_mean_size": 42.1}, "RPBE against r²SCAN+rVV10": {"on_each_member's_sign": {"agree": 3, "disagree": 0}, "on_each_pair's_order": {"agree": 0, "disagree": 2, "too_close_to_tell": 1}, "mean_difference": -0.727, "mean_absolute_difference_as_percent_of_the_mean_size": 27.6, "mean_absolute_difference_in_changes_between_members_as_percent_of_their_mean_size": 173.7}}}, {"quantity": "the energy to take up the last ligand from another reagent, in eV", "methods_and_checks": ["A model of a step in thermal atomic layer etching. Materials and reagents are varied systematically, so this pair needn't be a known or workable etch. Each value is the energy of its equation's right side less the left, so a large positive one is a very unfavourable step. What isn't in square brackets is a gas. Each gas is the one written molecule, though some would condense or form dimers, as those of Al and Ga do strongly. Plane-wave PAW DFT, with no zero-point terms. Learned potentials proposed the structures, r²SCAN+rVV10 converged them, and any other method is a single point on those. RPBE has no dispersion term, so can put a state that dispersion binds, as it does a large adsorbed molecule, far too high. This sort missed our check against the temperatures at which chlorosilanes and TiCl₄ begin to etch fluoride powders, which tests only an order. Over 17 cases, the energy of an atom's whole removal from one flat face in r²SCAN+rVV10 put 28 of 38 like pairs (74%) in the measured order, where the mark was 75% and chance gives 50%. Those cases rest on seven slabs, and no other ligand or sort of surface was tested. With two or more ligands on the atom, one search alone can miss a far lower form. "], "members": [{"member": "1", "note": "[surface] + Sn(acac)₂ → [Sc with 1 acac] + SnF(acac). Its own record lists a doubt.", "r²SCAN+rVV10": -1.11, "HSE06-D3(BJ)": -1.16, "rev-vdW-DF2": -0.99, "RPBE": -0.72, "ωB97M-V": -1.14}, {"member": "2", "note": "[Sc with 1 acac] + Sn(acac)₂ → [Sc with 2 acac] + SnF(acac). By a learned potential, the surface with 2 acac on its Sc atom and 2 F fewer is metastable by about 0.8 eV. Its own record lists a doubt.", "r²SCAN+rVV10": -0.13, "HSE06-D3(BJ)": -0.09, "rev-vdW-DF2": -0.02, "RPBE": 0.7, "ωB97M-V": -0.16}, {"member": "3", "note": "[Sc with 2 acac] + Sn(acac)₂ → [Sc with 3 acac] + SnF(acac). By a learned potential, the surface with 3 acac on its Sc atom and 3 F fewer is metastable by about 1.4 eV. Its own record lists a doubt.", "r²SCAN+rVV10": 0.54, "HSE06-D3(BJ)": 0.66, "rev-vdW-DF2": 0.67, "RPBE": 1.59, "ωB97M-V": 0.49}], "agreement": {"margin": 0.03, "all methods but RPBE": {"on_each_member's_sign": {"agree": 2, "disagree": 0, "too_close_to_tell": 1}, "on_each_pair's_order": {"agree": 3, "disagree": 0}}, "all methods": {"on_each_member's_sign": {"agree": 2, "disagree": 1}, "on_each_pair's_order": {"agree": 3, "disagree": 0}}, "HSE06-D3(BJ) against r²SCAN+rVV10": {"on_each_member's_sign": {"agree": 3, "disagree": 0}, "on_each_pair's_order": {"agree": 3, "disagree": 0}, "mean_difference": 0.0367, "mean_absolute_difference_as_percent_of_the_mean_size": 11.8, "mean_absolute_difference_in_changes_between_members_as_percent_of_their_mean_size": 10.3}, "rev-vdW-DF2 against r²SCAN+rVV10": {"on_each_member's_sign": {"agree": 2, "disagree": 0, "too_close_to_tell": 1}, "on_each_pair's_order": {"agree": 3, "disagree": 0}, "mean_difference": 0.12, "mean_absolute_difference_as_percent_of_the_mean_size": 20.2, "mean_absolute_difference_in_changes_between_members_as_percent_of_their_mean_size": 1.2}, "ωB97M-V against r²SCAN+rVV10": {"on_each_member's_sign": {"agree": 3, "disagree": 0}, "on_each_pair's_order": {"agree": 3, "disagree": 0}, "mean_difference": -0.0367, "mean_absolute_difference_as_percent_of_the_mean_size": 6.2, "mean_absolute_difference_in_changes_between_members_as_percent_of_their_mean_size": 1.2}, "RPBE against r²SCAN+rVV10": {"on_each_member's_sign": {"agree": 2, "disagree": 1}, "on_each_pair's_order": {"agree": 3, "disagree": 0}, "mean_difference": 0.757, "mean_absolute_difference_as_percent_of_the_mean_size": 127.5, "mean_absolute_difference_in_changes_between_members_as_percent_of_their_mean_size": 40.0}}}, {"quantity": "the energy of the whole removal from this site by that reagent, in eV", "methods_and_checks": ["A model of a step in thermal atomic layer etching. Materials and reagents are varied systematically, so this pair needn't be a known or workable etch. Each value is the energy of its equation's right side less the left, so a large positive one is a very unfavourable step. What isn't in square brackets is a gas. Each gas is the one written molecule, though some would condense or form dimers, as those of Al and Ga do strongly. Plane-wave PAW DFT, with no zero-point terms. Learned potentials proposed the structures, r²SCAN+rVV10 converged them, and any other method is a single point on those. RPBE has no dispersion term, so can put a state that dispersion binds, as it does a large adsorbed molecule, far too high. This sort missed our check against the temperatures at which chlorosilanes and TiCl₄ begin to etch fluoride powders, which tests only an order. Over 17 cases, the energy of an atom's whole removal from one flat face in r²SCAN+rVV10 put 28 of 38 like pairs (74%) in the measured order, where the mark was 75% and chance gives 50%. Those cases rest on seven slabs, and no other ligand or sort of surface was tested. With two or more ligands on the atom, one search alone can miss a far lower form. "], "members": [{"member": "1", "note": "[surface] + Sn(acac)₂ → [vacancy] + ScF₂(acac) + SnF(acac). Its own record lists a doubt.", "r²SCAN+rVV10": 3.44, "HSE06-D3(BJ)": 3.91, "rev-vdW-DF2": 3.27, "RPBE": 2.97, "ωB97M-V": 3.48}, {"member": "2", "note": "[surface] + 2 Sn(acac)₂ → [vacancy] + ScF(acac)₂ + 2 SnF(acac). Its own record lists a doubt.", "r²SCAN+rVV10": 2.92, "HSE06-D3(BJ)": 3.38, "rev-vdW-DF2": 2.83, "RPBE": 2.4, "ωB97M-V": 2.97}, {"member": "3", "note": "[surface] + 3 Sn(acac)₂ → [vacancy] + Sc(acac)₃ + 3 SnF(acac). Its own record lists a doubt.", "r²SCAN+rVV10": 2.61, "HSE06-D3(BJ)": 3.06, "rev-vdW-DF2": 2.58, "RPBE": 2.11, "ωB97M-V": 2.64}], "agreement": {"margin": 0.03, "all methods but RPBE": {"on_each_member's_sign": {"agree": 3, "disagree": 0}, "on_each_pair's_order": {"agree": 3, "disagree": 0}}, "all methods": {"on_each_member's_sign": {"agree": 3, "disagree": 0}, "on_each_pair's_order": {"agree": 3, "disagree": 0}}, "HSE06-D3(BJ) against r²SCAN+rVV10": {"on_each_member's_sign": {"agree": 3, "disagree": 0}, "on_each_pair's_order": {"agree": 3, "disagree": 0}, "mean_difference": 0.46, "mean_absolute_difference_as_percent_of_the_mean_size": 15.4, "mean_absolute_difference_in_changes_between_members_as_percent_of_their_mean_size": 2.4}, "rev-vdW-DF2 against r²SCAN+rVV10": {"on_each_member's_sign": {"agree": 3, "disagree": 0}, "on_each_pair's_order": {"agree": 3, "disagree": 0}, "mean_difference": -0.0967, "mean_absolute_difference_as_percent_of_the_mean_size": 3.2, "mean_absolute_difference_in_changes_between_members_as_percent_of_their_mean_size": 16.9}, "ωB97M-V against r²SCAN+rVV10": {"on_each_member's_sign": {"agree": 3, "disagree": 0}, "on_each_pair's_order": {"agree": 3, "disagree": 0}, "mean_difference": 0.04, "mean_absolute_difference_as_percent_of_the_mean_size": 1.3, "mean_absolute_difference_in_changes_between_members_as_percent_of_their_mean_size": 2.4}, "RPBE against r²SCAN+rVV10": {"on_each_member's_sign": {"agree": 3, "disagree": 0}, "on_each_pair's_order": {"agree": 3, "disagree": 0}, "mean_difference": -0.497, "mean_absolute_difference_as_percent_of_the_mean_size": 16.6, "mean_absolute_difference_in_changes_between_members_as_percent_of_their_mean_size": 6.0}}}]}